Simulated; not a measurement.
{"formula": "Sr3CaCoO6", "space_group": "R-3c", "property": "refractive index and optical absorption", "method": {"name": "r²SCAN+U by independent particles, moved to HSE06's gap, without excitons, local fields, phonons or spin–orbit coupling", "program": "dft", "known_error": "We have no test on magnets, and in our tests on 54 other crystals with direct gaps over 1.2 eV, it missed the refractive index measured below the gap by 3% on average."}, "notes": ["In a magnet one shift for all transitions is crude, and those within an ion's own shell, which colour many such crystals, are missing. Its magnetic order, with its orbitals, has less symmetry than the given structure, and so adds to any difference between polarisations. Domains, or warmth, would average that part out.", "The onsets share the error of HSE06's gap. In our tests on 44 magnetic insulators of 3d metals, HSE06 missed the measured gap, mostly an edge of absorption, by 0.7 eV on average, and was usually too wide.", "The remaining notes are on the crystal's structure and ground state.", "In our tests on oxides, the gap in r²SCAN with a U missed measured ones by 0.5 eV on average, and was about as often too wide as too narrow.", "r²SCAN+U can choose the wrong magnetic order, or give one to a crystal that really has none."], "caution": "Some of these results are doubtful; see the notes after them.", "structure": {"cell": {"a": 9.596, "c": 11.311}, "sites": [["Sr", "18e", 0.3661, 0, 0.25], ["Ca", "6a", 0, 0, 0.25], ["Co", "6b", 0, 0, 0], ["O", "36f", 0.0219, 0.1734, 0.3991]], "relaxed_in": "r²SCAN+U (U = 2.3 eV on Co)", "starting_structure": "a guess, made by putting other elements into another crystal's structure, and relaxing or resizing it with learned potentials"}, "values": {"refractive_index_at_long_wavelengths": 2.1, "electronic_permittivity": 4.43, "refractive_index_at_589_nm": 2.23, "refractive_index_at_589_nm_by_polarisation": {"across c": 2.21, "along c": 2.26}, "birefringence_at_long_wavelengths": 0.043, "birefringence_at_589_nm": 0.05, "abbe_number": 10, "onset_of_direct_absorption_at_1_per_μm_eV": 3.21, "onset_above_band_gap_eV": 0.18, "onset_of_direct_absorption_at_10_per_μm_eV": 3.27, "direct_absorption_at_589_nm_per_μm": 0, "efficiency_of_an_ideal_solar_cell_0.5_μm_thick_by_direct_absorption_percent": 2.7}, "ground_state": {"method": "r²SCAN+U", "program": "dft", "energy_above_hull_meV_per_atom": 0, "magnetic_order": "ferromagnetic", "kind_of_order_is_decided_in_this_method": false}, "notes_on_the_results": {"notes": ["Every transition is moved up by 1.18 eV, which makes the least direct gap 3.03 eV, as in HSE06. That is also its band gap.", "The transition across r²SCAN+U's least direct gap, at Γ, is forbidden or nearly so: its Kane energy 2|p|²/m is under 0.01 eV. The first transition at that point whose mean Kane energy is 1 eV or more lies 0.79 eV higher.", "The polarisations' onsets lie close together: their spread, from where one reaches 1 per μm to where all do, is 0.04 eV.", "Up to 10 eV, the mean ε₂, smoothed, has 5 peaks, of which the lowest in energy and the most prominent are 4.6 at 3.7 eV, 3.3 at 4.5 eV, 4.4 at 5.8 eV and 4.2 at 6.8 eV.", "Sunlight (AM1.5G) offers 1.7 mA/cm² above the band gap of 3.03 eV, of which a film 500 nm thick on a mirror, with no reflection at its front, absorbs 1.1. With only the radiative loss of a perfect absorber with that gap, a film's efficiency would be 2.7%.", "The order of its spins splits polarisations that the given structure makes alike, so the spread of the onsets is unsure, and the birefringence may owe something to that order.", "The remaining notes are on the crystal's structure and ground state.", "The magnetic order is undecided, since the lowest states are too close to rank with confidence.", "The gap depends on the order: in r²SCAN+U and on the same k-points, another state, with opposed spins and no net moment, has a gap that is 0.11 eV wider."]}, "run_times": {"this_property": ["HSE06 single point with band energies (22 atoms, 3×3×3 k-mesh, bands at 6 k-points, spin-polarised): 96 s on 16 vCPUs (AMD EPYC).", "r²SCAN+U single point with independent-particle optics, 2 runs (22 atoms, 128 k-points, spin-polarised): 1.9 min (1 k-point for the optics, 82 empty bands) and 15 min (115 empty bands) on 16 vCPUs (AMD EPYC).", "Together these used 4.8 vCPU-hours."]}}